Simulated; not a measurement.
{"formula": "HfZrSb", "space_group": "Pnma", "property": "relaxed structure and formation energy", "method": {"name": "r²SCAN", "program": "dft", "known_error": "On compounds other than oxides and halides in our tests, it missed measured formation enthalpies by 0.06 eV per atom and volumes by 1.6% on average. Its competing phases and elements may have used any of our builds. Put on one zero, their energies agreed within 0.13 meV per atom in nine of ten, but about one magnetic run in fifty ended in another state."}, "notes": ["A learned potential took the relaxation's first steps, and DFT finished it. No distortion of lower symmetry was looked for, except any that an order of spins or orbitals brings, so the crystal may be unstable against one.", "The values with spin–orbit coupling rest on a further run, with no atom moved. All the others leave it out.", "The hull is built from a list of measured and predicted phases of these elements, in the same method. Most of those were relaxed by a learned potential and then loosely by DFT, which in a few left the potential's cell as it was.", "In our tests the cohesive energies of 22 transition metals missed by 0.4 eV per atom on average, and a compound carries its elements' errors in proportion.", "The states at the Fermi level are averaged over about 0.1 eV.", "The formation energy is relative to hcp Hf, ω-Zr (lower in r²SCAN than its usual form) and rhombohedral Sb.", "Our list of phases has no other structure of this formula, so none was compared."], "values": {"formation_energy_eV_per_atom": -0.646, "energy_above_hull_meV_per_atom": 3, "cohesive_energy_eV_per_atom": 5.51, "band_gap_eV": 0.0, "states_at_fermi_level_per_eV_per_atom": 0.75, "unenhanced_sommerfeld_coefficient_mJ_per_K2_per_mol_of_atoms": 1.76, "density_g_per_cm3": 9.72, "volume_Å3_per_atom": 22.28, "magnetic_order": "none", "formation_energy_with_spin_orbit_eV_per_atom": -0.647, "band_gap_with_spin_orbit_eV": 0.0, "states_at_fermi_level_with_spin_orbit_per_eV_per_atom": 0.75, "dimensions_of_bonding": 3, "is_polar": false, "nearest_neighbours_Å": {"Hf–Sb": 2.85, "Zr–Sb": 2.96}, "neighbours": {"Hf": "4 Sb (2 at 2.85, 1 at 2.89 and 1 at 2.98 Å), 2 Hf at 3.01 Å and 5 Zr (2 at 3.19, 2 at 3.39 and 1 at 3.66 Å)", "Zr": "5 Sb (2 at 2.96, 2 at 3.04 and 1 at 3.16 Å) and 5 Hf (2 at 3.19, 2 at 3.39 and 1 at 3.66 Å)", "Sb": "4 Hf (2 at 2.85, 1 at 2.89 and 1 at 2.98 Å) and 5 Zr (2 at 2.96, 2 at 3.04 and 1 at 3.16 Å)"}, "shortest_distances_of_other_pairs_Å": {"Zr–Zr": 3.86, "Sb–Sb": 3.89}, "lowest_mixture_of_other_formulas": [{"formula": "Zr10Sb7", "space_group": "P-31m", "share_of_atoms": 0.472, "formation_energy_eV_per_atom": -0.831, "structure_is_from": "our own calculations"}, {"formula": "Hf3Sb", "space_group": "I-4", "share_of_atoms": 0.444, "formation_energy_eV_per_atom": -0.439, "structure_is_from": "the Materials Project"}, {"formula": "Zr2Sb", "space_group": "I4/mmm", "share_of_atoms": 0.083, "formation_energy_eV_per_atom": -0.745, "structure_is_from": "the Materials Project"}], "energy_above_that_mixture_meV_per_atom": 3}, "structure": {"cell": {"a": 7.433, "b": 3.894, "c": 9.239}, "sites": [["Hf", "4c", 0.1314, 0.25, 0.0659], ["Zr", "4c", 0.0567, 0.25, 0.6744], ["Sb", "4c", 0.2395, 0.25, 0.3659]], "relaxed_in": "r²SCAN", "before_relaxation": {"source": "a calculated one from the Alexandria database", "space_group": "Pnma", "cell": {"a": 7.459, "b": 3.895, "c": 9.284}, "sites": [["Hf", "4c", 0.1308, 0.25, 0.0674], ["Zr", "4c", 0.0578, 0.25, 0.6762], ["Sb", "4c", 0.238, 0.25, 0.3675]]}}, "notes_on_the_results": {"notes": ["The relaxed crystal is itself among the listed phases, one from Alexandria.", "No lower state came from starting with parallel or opposed spins."]}, "run_times": {"relaxation_and_ground_state": ["The learned potential PET-MAD, first guess at the structure, which DFT may not use (12 atoms): 12 s on 4 vCPUs (AMD EPYC).", "r²SCAN single point, 12 runs: from 16 s (12 atoms, 128 k-points, light settings) to 74 s (24 atoms, 64 k-points, spin-polarised, light settings) on 4 vCPUs, summing to 9.6 min.", "r²SCAN relaxation (12 atoms, 144 k-points, 6 steps): 25 s on 4 vCPUs (AMD EPYC 9R45).", "r²SCAN single point with band energies (12 atoms, 168 k-points, bands at 158 k-points): 36 s on 4 vCPUs (AMD EPYC 9R45).", "r²SCAN single point with density of states (12 atoms, 72 k-points, 576-point k-mesh for the density of states): 19 s on 4 vCPUs (Intel Xeon 6975P-C).", "r²SCAN+SOC single point with density of states (12 atoms, 72 k-points, 576-point k-mesh for the density of states): 1.8 min on 4 vCPUs (Intel Xeon 6975P-C).", "Together these used 52 vCPU-minutes."]}}